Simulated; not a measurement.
{"formula": "SrRhCuIn", "space_group": "R3m", "property": "optical response and colour of a metal", "method": {"name": "r²SCAN", "program": "dft", "known_error": "In our tests on 21 metals, its reflectance near 633 nm missed the measured one by 4 percentage points in the median, but by 19 to 28 in copper, TiN and AuAl₂, and in an earlier test by 38 in VN."}, "notes": ["The spectrum is that of independent particles, without local fields or spin–orbit coupling. The free electrons' damping isn't calculated, but taken as 0.1 eV. The transitions between bands are smeared by 0.1 eV, and their lifetimes, which would smooth peaks and dips, are left out.", "A reflectance is a flat surface's at normal incidence, and the colour is that of its mirror reflection in daylight. They and ε are means over polarisations. The film is free-standing and has that mean ε, and the sunlight is AM1.5G. The sphere is far smaller than the wavelength, and a value for a range is a mean over photon energy.", "r²SCAN puts the filled d bands of Cu too high, so any transitions from them begin too low, in a true metal by some tenths of an eV.", "The lowest plasmon is taken as the first energy at which ε₁ rises through zero with an ε₂ under 2, or under 5 if that zero is sharp. The strongest peak of energy loss can lie far higher. Over 8 eV ε₁ often grazes zero, so the plasmon can be many eV wide, and another zero could have counted. Its energy hasn't been tested against measurement."], "structure": {"cell": {"a": 4.537, "c": 15.806}, "sites": [["Sr", "3a", 0, 0, 0], ["Rh", "3a", 0, 0, 0.1892], ["Cu", "3a", 0, 0, 0.8124], ["In", "3a", 0, 0, 0.5068]], "relaxed_in": "r²SCAN", "starting_structure": "a calculated one from the Alexandria database"}, "values": {"unscreened_plasma_energy_of_free_electrons_eV": 5.12, "least_unscreened_plasma_energy_over_polarisations_eV": 2.93, "polarisation_of_plasmon_and_onset": "across c", "lowest_plasmon_eV": 11.07, "interband_onset_eV": null, "reflectance_percent": {"450 nm": 47, "550 nm": 51, "633 nm": 54, "650 nm": 55}, "permittivity_at_633_nm": {"ε1": -4.2, "ε2": 9.8}, "interband_ε2": {"0.5 eV": 27, "0.75 eV": 17, "1 eV": 11, "1.25 eV": 12, "1.5 eV": 11, "2 eV": 9.3, "3 eV": 6.5, "5 eV": 3.9}, "plasmonic_quality_−ε1/ε2_at_633_nm": 0.43, "colour_CIELAB": {"L*": 77, "a*": 0, "b*": 4, "C*": 4}, "sunlight_absorbed_by_an_opaque_piece_percent": 40, "daylight_through_a_10_nm_film_percent": 43, "width_of_hyperbolic_range_eV": 0.0, "absorption_of_a_small_sphere_in_water_um2_per_um3": {"400 to 700 nm": 27, "700 to 1350 nm": 6.4}, "mean_interband_ε2_from_800_to_2500_nm": 15}, "ground_state": {"method": "r²SCAN", "program": "dft", "energy_above_hull_meV_per_atom": 67, "magnetic_order": "none"}, "notes_on_the_results": {"notes": ["The free electrons' plasma energy is 5.12 eV (5.9 across c and 2.9 along c). The plasmon is given for light polarised across c, where the crystal conducts best. That polarisation's ε₁ first rises through zero at 4.52 eV, but with an ε₂ of 3.1 that is too damped to count as a plasmon. With such a loss a zero counts only if its width is under a fifth of its energy, and this one's width is 1.65 eV. The lowest zero that is sharp, or has little loss, is the plasmon at 11.07 eV.", "Up to 8 eV, the mean ε₂ of the transitions between bands has local peaks of 4.4 at 4.8 eV and 4.5 at 6.7 eV. For light polarised across c, the ε₂ of the transitions between bands is already over 1 at 0.3 eV, the lowest energy that is looked at, so no onset is given. A clear window, in which it stays under 1 just above the plasmon, is looked for only where the plasmon lies under 5 eV.", "At 633 nm, by axis, ε is −8.2 + 10i across c and 3.7 + 9.3i along c. Depending on the polarisation, it reflects 64% across c and 35% along c, a contrast of 28 points by the unrounded values.", "Between 0.5 and 5 eV, a small sphere of it in water absorbs with its most prominent peak at 3.93 eV, where its cross-section for each volume is 93 μm² per μm³ and ε is −2.3 + 3.1i for the polarisation that absorbs most. The sphere's plasmon needs ε₁ near −3.5 and a small ε₂.", "From 0.85 eV to 4.52 eV, ε₁ is negative for one polarisation and positive for another, and that is the widest of several such stretches. But to count as hyperbolic it has to be larger in size than ε₂ in both, and no such range is 0.05 eV wide. Within that stretch it comes nearest at 0.96 eV, where ε is −43 + 17i across c and 4.9 + 7.8i along c."]}, "run_times": {"this_property": ["r²SCAN single point with independent-particle optics (4 atoms, 675 k-points, 68 bands, k·p interpolation between the k-points): 56 s on 4 vCPUs (AMD EPYC)."]}}